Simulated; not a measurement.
{"formula": "NbPd3Zn2", "space_group": "P4/mmm", "property": "surface energy and work function", "of": {"face": "(0 0 1)", "terminations": ["Zn, with Pd at 1.68 Å and Zn at 3.37 Å beneath it as cut", "Pd, with Nb at 2.00 Å beneath it as cut"]}, "method": {"name": "r²SCAN on a slab", "program": "dft", "known_error": "In our r²SCAN tests, work functions were 0.2 eV too low on average and up to 0.7 (37 faces of 16 crystals), and five elements' mean surface energies within 21% of measurement; compounds' are untested."}, "notes": ["The surface stress is rough: in our test on one face of a metal, it went from 0.8 to 1.9 N/m with the mesh and the thickness.", "The cut breaks 48.8 Pd–Zn (2.63 Å) bonds per nm², for the two new faces together.", "The slab's two sides differ, so its energy and stress are their means, and any pair of numbers is in the order of the terminations.", "The slab is bare and stoichiometric. A learned potential (PET-OMat) chose its cut and starting positions, from which r²SCAN relaxed it, with its middle held. A reconstruction may have been missed, and no other thickness was tried."], "structure": {"cell": {"a": 2.862, "c": 10.723}, "sites": [["Nb", "1a", 0, 0, 0], ["Pd", "1d", 0.5, 0.5, 0.5], ["Pd", "2h", 0.5, 0.5, 0.1861], ["Zn", "2g", 0, 0, 0.3429]], "relaxed_in": "r²SCAN", "starting_structure": "a calculated one from the Alexandria database", "slab": {"atoms": 6, "thickness_A": 10.7, "surface_cell": {"a": 2.86, "b": 2.86, "gamma": 90.0}}}, "values": {"mean_surface_energy_J_per_m2": 1.62, "work_function_eV": [3.65, 4.23], "mean_tensile_surface_stress_averaged_over_directions_N_per_m": 1.3, "outer_atoms_move_out_from_slab_middle_A": [{"Zn": -0.02}, {"Pd": -0.13}]}, "ground_state": {"method": "r²SCAN", "program": "dft", "energy_above_hull_meV_per_atom": 6, "magnetic_order": "none"}, "notes_on_the_results": {"notes": ["Another cut of this face gives 1.72 J/m², as the mean of its two sides.", "Another cut of this face gives 1.74 J/m²."]}, "run_times": {"this_property": ["The learned potential PET-OMat, first guess at the structure, which DFT may not use (6 atoms): 11 s on 4 vCPUs (AMD EPYC).", "The learned potential PET-OMat, screening and relaxations of candidate slabs, 3 runs (at most 112 atoms): from 15 s (1 face) to 3.5 min (14 faces) on 16 vCPUs, summing to 4.7 min.", "r²SCAN relaxation in a fixed cell, 6 runs (cell with vacuum): from 14 s (12 atoms, 91 k-points, 4 steps) to 5.1 min (60 atoms, 26 k-points, 7 steps) on 16 vCPUs (Intel Xeon), summing to 9.9 min.", "r²SCAN relaxation in a fixed cell (6 atoms, 169 k-points, cell with vacuum, 4 steps): 25 s on 4 vCPUs (Intel Xeon).", "r²SCAN single point, 6 runs: from 25 s (12 atoms, 1,311 k-points) to 79 s (60 atoms, 57 k-points, cell with vacuum) on 16 vCPUs, summing to 5.9 min.", "r²SCAN single point, 6 runs: from 27 s (6 atoms, 2,527 k-points) to 95 s (12 atoms, 190 k-points, cell with vacuum) on 4 vCPUs (Intel Xeon), summing to 5.5 min.", "Together these used 5.9 vCPU-hours.", "These runs were for 7 cuts of its faces together."]}}